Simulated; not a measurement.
{"formula": "Rb2AcNpTe4", "space_group": "P2/m", "property": "Bader charges", "method": {"name": "r²SCAN+rVV10, with Bader's analysis of the density", "program": "our DFT code", "known_error": "In our tests on over 100 crystals, our DFT code's and VASP's mean charges of an element differed by 0.01 e in the median, and by about 0.3 e at most, in perchlorates, where our DFT code's match a calculation with all the electrons."}, "notes": ["A Bader charge is not an oxidation state: in a salt it's usually smaller, and in an alloy it also counts how the atoms share the space.", "Our own script averages the atoms' charges, and gives any maximum of the density on a bond between two like atoms of a non-metal or metalloid to those atoms.", "The values leave out spin–orbit coupling.", "The remaining notes are on the crystal's structure and ground state.", "A partly filled 5f shell has several states in r²SCAN, and a calculation can end in one that is up to 0.1 eV per atom above the lowest, with another gap and another ranking of the magnetic orders.", "The ground state's moments on neptunium are the spins alone, without the orbital moments that spin–orbit coupling brings. The real moments on neptunium, and their order, may be quite different, or they may vanish.", "With moments on an open 5f shell, the gap in r²SCAN+rVV10 was typically one to two thirds of HSE06's in our tests, both without spin–orbit coupling, which may narrow them.", "With spin–orbit coupling a gap in r²SCAN+rVV10 is usually too narrow, so it needn't be nearer the real one than the gap without.", "r²SCAN+rVV10 can choose the wrong magnetic order, or give one to a crystal that really has none."], "values": {"mean_charges_e": {"Rb": 0.78, "Ac": 1.91, "Np": 1.71, "Te": -1.3}, "mean_basin_volumes_Å3": {"Rb": 30.3, "Ac": 27.5, "Np": 24.8, "Te": 53.6}}, "structure": {"cell": {"a": 8.211, "b": 4.723, "c": 8.867, "beta": 107.81}, "sites": [["Rb", "1a", 0, 0, 0], ["Rb", "1e", 0.5, 0.5, 0], ["Ac", "1f", 0, 0.5, 0.5], ["Np", "1g", 0.5, 0, 0.5], ["Te", "2m", 0.2492, 0, 0.7143], ["Te", "2n", 0.2739, 0.5, 0.2913]], "relaxed_in": "r²SCAN+rVV10", "starting_structure": "a calculated one from the Alexandria database"}, "ground_state": {"method": "r²SCAN+rVV10", "program": "our DFT code", "energy_above_hull_meV_per_atom": 8, "magnetic_order": "antiferromagnetic"}, "run_times": {"this_property": ["Our DFT code, r²SCAN+rVV10 single point with Bader charges (16 atoms, 60 k-points, spin-polarised): 4.0 min on 16 vCPUs (Intel Xeon)."]}}